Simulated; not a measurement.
{"formula": "MgCdO2", "space_group": "I-42d", "property": "electronic permittivity and Born charges", "method": {"name": "HSE06 perturbation theory, with the ions held, on the structure from r²SCAN", "program": "dft", "known_error": "In our tests of HSE06 on 19 crystals without moments, the electronic permittivity was typically 2% from the measured one, and at worst 35% too low."}, "notes": ["The indices and the reflectance, at normal incidence, hold well below the gap and above the vibrations, and the polarisability is by Clausius and Mossotti's relation. A single permittivity is a mean over directions, and the single index and the reflectance follow from the mean electronic permittivity. The principal indices are listed lowest first, and the birefringence is their spread.", "Tensors have x along a and y in the plane of a and b, and a Born tensor is that of the atom at its site's listed position, with a row for each direction of the field.", "The structure's stability wasn't tested in HSE06.", "The remaining notes are on the crystal's structure and ground state.", "The gap of an oxide of Zn, Cd, In or tetravalent Sn in r²SCAN is often half the real one."], "caution": "Some of these results are doubtful; see the notes after them.", "structure": {"cell": {"a": 4.856, "c": 9.39}, "sites": [["Mg", "4a", 0, 0, 0], ["Cd", "4b", 0, 0, 0.5], ["O", "8d", 0.2089, 0.25, 0.125]], "relaxed_in": "r²SCAN", "starting_structure": "a calculated one from the Alexandria database"}, "values": {"electronic_permittivity": 3.53, "refractive_index": 1.88, "principal_refractive_indices": [1.876, 1.879, 1.879], "birefringence": 0.003, "reflectance_below_the_gap": 0.093, "electronic_polarisability_Å3_per_formula_unit": 6.04, "electronic_permittivity_tensor": [[3.53, 0, 0], [0, 3.53, 0], [0, 0, 3.52]], "born_charges_e": [{"site": "Mg", "mean": 1.85, "tensor": [[1.89, 0.18, 0], [-0.18, 1.89, 0], [0, 0, 1.79]]}, {"site": "Cd", "mean": 2.17, "tensor": [[2.15, -0.17, 0], [0.17, 2.15, 0], [0, 0, 2.19]]}, {"site": "O", "mean": -2.01, "tensor": [[-2.04, 0, 0], [0, -2.0, 0.16], [0, 0.18, -1.99]]}]}, "ground_state": {"method": "r²SCAN", "program": "dft", "energy_above_hull_meV_per_atom": 111, "magnetic_order": "none"}, "notes_on_the_results": {"notes": ["Those differ slightly, which adds to the error of any difference between the runs, and can by itself fail a check.", "The field's first k-mesh was too coarse, so HSE06's response is from a finer one.", "The remaining notes are on the crystal's structure and ground state.", "Another structure of this formula, one from OQMD in space group R-3m, lies 53 meV per atom below the crystal."]}, "run_times": {"this_property": ["HSE06 single point (8 atoms, 36 k-points): 11 s on 16 vCPUs (Intel Xeon).", "HSE06 DFPT permittivity and Born charges with their ground state (8 atoms, 36 k-points): 3.1 min on 16 vCPUs (Intel Xeon).", "HSE06 DFPT permittivity and Born charges with their ground state (8 atoms, 147 k-points, further k-points of its own for the field's response): 70 s on 16 vCPUs (Intel Xeon).", "Together these used 71 vCPU-minutes."]}}